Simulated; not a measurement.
{"formula": "MnZnAl2", "space_group": "I-4m2", "property": "orbital make-up of the electronic states", "method": {"name": "r²SCAN, with Löwdin's projections of the states", "program": "our DFT code", "known_error": "In our tests on 61 crystals, our DFT code and VASP agreed within 0.05 eV on a centre and 1 point on a share nine times in ten, but another choice of orbitals often changes a share by 10 to 60% of itself, and typically moves a centre by 0.1 eV, or by 0.3 for an early metal's d and 0.7 for a metal's p."}, "notes": ["Our DFT code projects the states on free atoms' orbitals, made orthogonal by Löwdin's method, and our own script averages over energy, so counts and shares are approximate.", "A shell's centre is the mean energy of the middle 80% of its filled states, over all its element's atoms, and its marks are the means around their 10% and 90% points. Its count includes its share of the bonds, so a formally empty shell has one too.", "In our tests against measurement (in arXiv:1505.05245 and arXiv:2007.11150), r²SCAN put the d states of Zn and Cd 1.6 to 3.2 eV too high.", "Energies are from the Fermi level, and states are counted down to −12 eV, or −17 for Zn 3d and Al 3p. A shell may have gaps between its marks, so its centre is a mean and needn't be a level. Weight in a distant band can pull a mark far out, and the centre too.", "Densities of states are of both spins, and are converged to about 5%, except beside narrow peaks and in dips. Those at the Fermi level are averaged over about 0.1 eV, so beside a steep edge they take in its tail.", "The rest of the states lies in shells that aren't named, such as most elements' outer s, or in no orbital, as between the atoms. Most metals' empty p shells aren't projected on, so their neighbours' counts and shares take in part of that weight.", "The remaining notes are on the crystal's structure and ground state.", "r²SCAN can give a metal moments that are too large, or that the real one lacks, and can choose the wrong order."], "structure": {"cell": {"a": 3.744, "c": 7.997}, "sites": [["Mn", "2a", 0, 0, 0], ["Zn", "2c", 0, 0.5, 0.25], ["Al", "2b", 0, 0, 0.5], ["Al", "2d", 0, 0.5, 0.75]], "relaxed_in": "r²SCAN", "starting_structure": "a calculated one from the Alexandria database"}, "values": {"filled_shells": {"Mn 3d": {"electrons_per_atom": 5.9, "centre_eV": -2.52, "lower_mark_eV": -4.3, "upper_mark_eV": -0.8}, "Zn 3d": {"electrons_per_atom": 9.9, "centre_eV": -7.88, "lower_mark_eV": -8.2, "upper_mark_eV": -7.4}, "Al 3p": {"electrons_per_atom": 2.7, "centre_eV": -4.15, "lower_mark_eV": -8.5, "upper_mark_eV": -1.0}}, "states_at_the_fermi_level_per_eV_per_atom": 0.27, "mean_states_per_eV_per_atom_in_ranges_from_the_fermi_level": {"−1.5 to 0 eV": 0.44, "−0.3 to 0 eV": 0.33, "0 to 0.3 eV": 0.25, "0 to 1.5 eV": 0.39}, "shares_at_the_fermi_level_percent": {"Mn 3d": 54, "Al 3p": 25, "Zn 3d": 1, "the rest": 19}, "states_at_the_fermi_level_per_eV_per_atom_of_its_element": {"Mn 3d": 0.59, "Zn 3d": 0.011, "Al 3p": 0.14}}, "ground_state": {"method": "r²SCAN", "program": "our DFT code", "energy_above_hull_meV_per_atom": 0, "magnetic_order": "antiferromagnetic"}, "notes_on_the_results": {"notes": ["Within 1.5 eV of the Fermi level the density of states, per eV and atom and averaged over about 0.1 eV, is highest (0.92) at +1.40 eV. Within 1.5 eV of the Fermi level it is lowest (0.18) at +0.65 eV."]}, "run_times": {"this_property": ["Our DFT code, r²SCAN single point with density of states (8 atoms, 500 k-points, 2,916-point k-mesh for the density of states, spin-polarised): 20 s on 16 vCPUs (AMD EPYC)."]}}